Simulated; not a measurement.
{"formula": "EuCu", "space_group": "Pm-3m", "property": "Bader charges", "method": {"name": "r²SCAN, with Bader's analysis of the density", "program": "our DFT code", "known_error": "In our tests on over 100 crystals, our DFT code's and VASP's mean charges of an element differed by 0.01 e in the median, and by about 0.3 e at most, in perchlorates, where our DFT code's match a calculation with all the electrons."}, "notes": ["A Bader charge is not an oxidation state: in a salt it's usually smaller, and in an alloy it also counts how the atoms share the space.", "Our own script averages the atoms' charges, and gives any maximum of the density on a bond between two like atoms of a non-metal or metalloid to those atoms.", "Electrons between the atoms, as in an electride, count as an atom's unless the density has a maximum there.", "The remaining notes are on the crystal's structure and ground state.", "A real form can lie above another if it is made at high pressure or temperature. DFT can also misrank two forms, as r²SCAN puts rutile above anatase, and hcp Co above bcc.", "r²SCAN puts Eu's filled 4f levels too high, which narrows the gap of a compound of divalent Eu or closes it, and its volume can be 5% too small.", "r²SCAN can choose the wrong magnetic order in a metal."], "caution": "The crystal's structure or ground state is in some doubt; see the notes after the results.", "structure": {"cell": {"a": 3.604}, "sites": [["Eu", "1a", 0, 0, 0], ["Cu", "1b", 0.5, 0.5, 0.5]], "relaxed_in": "r²SCAN", "starting_structure": "a calculated one from the Materials Project"}, "values": {"mean_charges_e": {"Eu": 1.11, "Cu": -1.11}, "mean_basin_volumes_Å3": {"Eu": 21.3, "Cu": 25.5}}, "ground_state": {"method": "r²SCAN", "program": "our DFT code", "energy_above_hull_meV_per_atom": 77, "magnetic_order": "ferromagnetic"}, "notes_on_the_results": {"notes": ["The remaining notes are on the crystal's structure and ground state.", "The crystal lies 77 meV per atom above another structure of this formula, one from the Materials Project in space group Pnma."]}, "run_times": {"this_property": ["Our DFT code, r²SCAN single point with Bader charges (2 atoms, 6,912 k-points, spin-polarised): 32 s on 4 vCPUs (AMD EPYC)."]}}